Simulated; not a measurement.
{"formula": "Ba2PdAgSb2", "space_group": "P-6m2", "property": "orbital make-up of the electronic states", "method": {"name": "r²SCAN+rVV10, with Löwdin's projections of the states", "program": "our DFT code", "known_error": "In our tests on 61 crystals, our DFT code and VASP agreed within 0.05 eV on a centre and 1 point on a share nine times in ten, but another choice of orbitals often changes a share by 10 to 60% of itself, and typically moves a centre by 0.1 eV, or by 0.3 for an early metal's d and 0.7 for a metal's p."}, "notes": ["Our DFT code projects the states on free atoms' orbitals, made orthogonal by Löwdin's method, and our own script averages over energy, so counts and shares are approximate.", "A shell's centre is the mean energy of the middle 80% of its filled states, over all its element's atoms, and its marks are the means around their 10% and 90% points. Its count includes its share of the bonds, so a formally empty shell has one too.", "Energies are from the Fermi level, and states are counted down to −12 eV, or −17 for Ba 5p, Sb 5s and Sb 5p. A shell may have gaps between its marks, so its centre is a mean and needn't be a level. Weight in a distant band can pull a mark far out, and the centre too.", "Densities of states are of both spins, and are converged to about 5%, except beside narrow peaks and in dips. Those at the Fermi level are averaged over about 0.1 eV, so beside a steep edge they take in its tail.", "The rest of the states lies in shells that aren't named, such as most elements' outer s, or in no orbital, as between the atoms. Most metals' empty p shells aren't projected on, so their neighbours' counts and shares take in part of that weight.", "The empty d shell of Ba is projected on for the shares, and not for the counts.", "The d shell of Ba is wide enough to take in part of the neighbours' states, so its weight at the Fermi level can be too high.", "These states are calculated without spin–orbit coupling, which would split Ba 5p and Sb 5p."], "values": {"filled_shells": {"Ba 5p": {"electrons_per_atom": 6.0, "centre_eV": -13.33, "lower_mark_eV": -13.5, "upper_mark_eV": -13.0}, "Pd 4d": {"electrons_per_atom": 9.5, "centre_eV": -2.33, "lower_mark_eV": -3.5, "upper_mark_eV": -1.1}, "Ag 4d": {"electrons_per_atom": 9.8, "centre_eV": -4.77, "lower_mark_eV": -5.2, "upper_mark_eV": -4.0}, "Sb 5s": {"electrons_per_atom": 1.7, "centre_eV": -8.94, "lower_mark_eV": -9.4, "upper_mark_eV": -5.7}, "Sb 5p": {"electrons_per_atom": 4.4, "centre_eV": -1.83, "lower_mark_eV": -4.3, "upper_mark_eV": -0.4}}, "states_at_the_fermi_level_per_eV_per_atom": 0.24, "mean_states_per_eV_per_atom_in_ranges_from_the_fermi_level": {"−1.5 to 0 eV": 0.78, "−0.3 to 0 eV": 0.63, "0 to 0.3 eV": 0.23, "0 to 1.5 eV": 0.24}, "shares_at_the_fermi_level_percent": {"Sb 5p": 52, "Ba 5d": 19, "Pd 4d": 17, "Ag 4d": 4, "Sb 5s": 2, "the rest": 7}, "states_at_the_fermi_level_per_eV_per_atom_of_its_element": {"Ba 5d": 0.13, "Pd 4d": 0.24, "Ag 4d": 0.061, "Sb 5s": 0.012, "Sb 5p": 0.37}}, "structure": {"cell": {"a": 4.688, "c": 9.608}, "sites": [["Ba", "2g", 0, 0, 0.2434], ["Pd", "1c", "1/3", "2/3", 0], ["Ag", "1f", "2/3", "1/3", 0.5], ["Sb", "1d", "1/3", "2/3", 0.5], ["Sb", "1e", "2/3", "1/3", 0]], "relaxed_in": "r²SCAN+rVV10", "starting_structure": "a calculated one from the Open Quantum Materials Database"}, "ground_state": {"method": "r²SCAN+rVV10", "program": "our DFT code", "energy_above_hull_meV_per_atom": 6, "magnetic_order": "none"}, "notes_on_the_results": {"notes": ["Within 1.5 eV of the Fermi level the density of states, per eV and atom and averaged over about 0.1 eV, is highest (1.01) at −0.30 eV. It stays above half of that from −2.38 to −0.12 eV, which reaches beyond those 1.5 eV. Within 1.5 eV of the Fermi level it is lowest (0.086) at +0.90 eV."]}, "run_times": {"this_property": ["Our DFT code, r²SCAN+rVV10 single point with density of states, 2 runs (6 atoms, 324 k-points, 1,792-point k-mesh for the density of states): 20 to 21 s each on 16 vCPUs (AMD EPYC).", "Of these, the runs added for the analysis of the shells (methods run: r²SCAN+rVV10) used 5.3 vCPU-minutes.", "Of these, the runs added for the analysis of the Fermi level (methods run: r²SCAN+rVV10) used 5.6 vCPU-minutes.", "A calculation may also rest on runs that weren't added for it."]}}